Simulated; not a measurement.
{"material": "GaN with Dy on 16.7% of the cation sites, stress-free", "wanted": "its permittivity, stiffness and piezoelectric constants", "series": ["GaN with 8 X on cation sites, in a cell of 48 formula units, stress-free: the element X changes", "GaN with n Dy on cation sites, in a cell of 48 formula units, stress-free: the number n changes"], "method": "Plane-wave PAW DFT in our DFT code, at 0 K, in a neutral periodic cell of 48 formula units, Ga40Dy8N48, with a smooth cutoff centred at 570 eV (510 in HSE06). Structures were searched with the learned potential PET-MAD, and relaxed on the forces of r²SCAN+rVV10. The cations are in one fixed quasi-random arrangement. The cell's a and c are relaxed, and it keeps its hexagonal shape. The 4f shell of Dy is held in the core. Values in r²SCAN, PBEsol, LDA and HSE06 are each relaxed again in that functional, on its own lattice. Gaps are between the last filled and the first empty level on four k-points that include Γ, after a search for lower electronic states. Optical permittivities and Born charges are by perturbation theory, on k-points that our DFT code refines. The ions' harmonic response, the stiffness and the Berry phases are by finite differences on a shifted 2×2×2 k-mesh, and in HSE06 on those four points.", "definitions": "Permittivities are relative and at fixed strain, stiffnesses are at fixed field, and piezoelectric constants are the proper ones. All are those of one domain, with no part from moving walls, hopping defects or a change of phase. Axis 3 is c, from a cation to the anion that it bonds along c, and the tensors are averaged about it. d33f = e33/C33 and e31f = e31 − e33·C13/C33 are a clamped film's, kt² = e33²/(e33² + ε₀·ε33·C33), and the sound speed is the longitudinal one at open circuit. The effective polar frequency is that at which one vibration with all the Born charges' strength would give the ions' part of the permittivity. The shifts are means along axis 3, for a field or a strain along it, and linearity is tested only there. Coordinations are Hoppe's effective ones.", "known_errors": ["Mean errors of r²SCAN+rVV10 against measurements at room temperature, with marks that were set beforehand: undoped wurtzites' stiffness, 5% on 15 values (mark 10%); undoped wurtzites' piezoelectric constants, 17% on 6 values (mark 20%); undoped wurtzites' static permittivity, 8% on 5 values (mark 15%); d33 in wurtzite alloys other than AlScN, 57% on 4 values (mark 30%), which misses; their gain in d33, 37% on 6 changes with doping (mark 50%); wurtzites' optical permittivity, 12% on 11 values (mark 10%) and 37% on 5 changes with doping (mark 50%), which misses.", "For GaN alone, the sizes were off by these amounts: static permittivity +0 to +1% (2 values); stiffness −2 to +5% (5 values); optical permittivity +1% (1 value).", "Most alloys' measured values are films' or resonators', and laboratories differ by up to about half, so that error may not all be the method's. Strained films, GaN's piezoelectric constants and hosts other than AlN, GaN and ZnO weren't checked against measurements.", "Against denser k-meshes, in three alloys, the semilocal permittivities, stiffnesses and e33 moved by 0.2% at most, and the shears' e by under 2%.", "In 8 polar cells VASP, along our DFT code's patterns of shifts, differed on average by 12.6% in the ions' part of ε33, 1.2% in e33 and 0.3% in C33.", "In 12 nitride alloys, the standard deviation between two or three quasi-random arrangements was 0 to 8% in e33, 1 to 12% in d33f and 0 to 5% in ε33."], "phases": {"wurtzite": {"static_permittivity_33": {"r²SCAN+rVV10": 12.36, "r²SCAN": 12.46, "PBEsol": 13.07, "LDA": 12.6, "HSE06": 12.09}, "static_permittivity_11": {"r²SCAN+rVV10": 10.57, "r²SCAN": 10.64, "PBEsol": 11.14, "LDA": 10.78, "HSE06": 10.22}, "optical_permittivity_33": {"r²SCAN+rVV10": 5.91, "r²SCAN": 5.89, "PBEsol": 6.45, "LDA": 6.28, "HSE06": 5.52}, "optical_permittivity_11": {"r²SCAN+rVV10": 5.8, "r²SCAN": 5.78, "PBEsol": 6.31, "LDA": 6.16, "HSE06": 5.42}, "e33_C_per_m2": {"r²SCAN+rVV10": 1.26, "r²SCAN": 1.19, "PBEsol": 1.25, "LDA": 1.32, "HSE06": 1.24}, "e31_C_per_m2": {"r²SCAN+rVV10": -0.56, "r²SCAN": -0.52, "PBEsol": -0.54, "LDA": -0.58, "HSE06": -0.53}, "e15_C_per_m2": {"r²SCAN+rVV10": -0.34, "r²SCAN": -0.31, "PBEsol": -0.32, "LDA": -0.35, "HSE06": -0.31}, "d33_pm_per_V": {"r²SCAN+rVV10": 6.9, "r²SCAN": 6.5, "PBEsol": 7.3, "LDA": 7.3, "HSE06": 6.7}, "d31_pm_per_V": {"r²SCAN+rVV10": -3.2, "r²SCAN": -3.0, "PBEsol": -3.3, "LDA": -3.4, "HSE06": -3.0}, "d15_pm_per_V": {"r²SCAN+rVV10": -4.5, "r²SCAN": -4.0, "PBEsol": -4.4, "LDA": -4.6, "HSE06": -3.9}, "d33f_pm_per_V": {"r²SCAN+rVV10": 4.36, "r²SCAN": 4.16, "PBEsol": 4.61, "LDA": 4.56, "HSE06": 4.31}, "e31f_C_per_m2": {"r²SCAN+rVV10": -1.06, "r²SCAN": -0.98, "PBEsol": -1.04, "LDA": -1.12, "HSE06": -1.01}, "thickness_coupling_kt2_percent": {"r²SCAN+rVV10": 4.8, "r²SCAN": 4.3, "PBEsol": 4.7, "LDA": 5.1, "HSE06": 4.8}, "C33_GPa": {"r²SCAN+rVV10": 288, "r²SCAN": 286, "PBEsol": 271, "LDA": 289, "HSE06": 287}, "C11_GPa": {"r²SCAN+rVV10": 288, "r²SCAN": 286, "PBEsol": 274, "LDA": 291, "HSE06": 292}, "C12_GPa": {"r²SCAN+rVV10": 134, "r²SCAN": 129, "PBEsol": 126, "LDA": 136, "HSE06": 130}, "C13_GPa": {"r²SCAN+rVV10": 114, "r²SCAN": 111, "PBEsol": 109, "LDA": 118, "HSE06": 111}, "C44_GPa": {"r²SCAN+rVV10": 76, "r²SCAN": 77, "PBEsol": 72, "LDA": 75, "HSE06": 80}, "sound_speed_along_c_km_per_s": {"r²SCAN+rVV10": 6.72, "r²SCAN": 6.69, "PBEsol": 6.52, "LDA": 6.65, "HSE06": 6.73}, "gap_eV": {"r²SCAN+rVV10": 2.32, "r²SCAN": 2.32, "PBEsol": 1.86, "LDA": 2.05, "HSE06": 3.1}, "lattice_constants_A": {"r²SCAN+rVV10": [3.284, 5.253], "r²SCAN": [3.291, 5.266], "PBEsol": [3.287, 5.257], "LDA": [3.256, 5.21], "HSE06": [3.294, 5.259]}, "what_explains_them_in_r²SCAN+rVV10": {"c_over_a": 1.6, "mean_u": 0.3816, "least_and_most_buckling_of_a_column_A": [0.31, 0.72], "volume_per_cation_site_A3": 24.52, "density_g_per_cm3": 6.717, "by_element": {"Ga": {"coordination": 4.0, "bond_A": 1.959, "bader_charge_e": 1.64, "born_charge_11_33_e": [2.68, 2.78], "shift_against_N_pm_per_MV_per_cm": 0.26, "shift_against_N_pm_per_percent_of_strain": 0.76}, "Dy": {"coordination": 4.0, "bond_A": 2.219, "bader_charge_e": 1.91, "born_charge_11_33_e": [3.11, 3.42], "shift_against_N_pm_per_MV_per_cm": 0.47, "shift_against_N_pm_per_percent_of_strain": 2.73}, "N": {"coordination": 3.7, "bond_A": 1.978, "bader_charge_e": -1.68, "born_charge_11_33_e": [-2.75, -2.89]}}, "largest_shear_stress_that_the_held_shape_leaves_GPa": 0.4, "effective_polar_frequency_11_33_per_cm": [518, 467], "ions'_part_of_the_permittivity_33": {"linear": 6.45, "between fields of ±1 MV/cm": 6.46}, "with_the_ions_clamped": {"e33_C_per_m2": -0.87, "C33_GPa": 391}, "ions'_part_of_e33_C_per_m2": {"linear": 2.13, "between strains of ±0.5%": 2.13}}}}, "changes": {"from": "GaN, stress-free", "the wurtzite phase's static permittivity along c": {"r²SCAN+rVV10": 1.82, "r²SCAN": 1.83, "PBEsol": 1.88, "LDA": 1.9, "HSE06": 1.81, "methods_agree_on_the_sign": "yes"}, "the wurtzite phase's e33, in C/m²": {"r²SCAN+rVV10": 0.47, "r²SCAN": 0.46, "PBEsol": 0.5, "LDA": 0.51, "HSE06": 0.47, "methods_agree_on_the_sign": "yes"}, "the wurtzite phase's d33 with its plane clamped, in pm/V": {"r²SCAN+rVV10": 2.4, "r²SCAN": 2.34, "PBEsol": 2.65, "LDA": 2.58, "HSE06": 2.39, "methods_agree_on_the_sign": "yes"}, "the wurtzite phase's thickness coupling kt², in %": {"r²SCAN+rVV10": 3.2, "r²SCAN": 2.9, "PBEsol": 3.2, "LDA": 3.4, "HSE06": 3.2, "methods_agree_on_the_sign": "yes"}, "the wurtzite phase's C33, in GPa": {"r²SCAN+rVV10": -116, "r²SCAN": -113, "PBEsol": -111, "LDA": -120, "HSE06": -114, "methods_agree_on_the_sign": "yes"}}, "r²SCAN+rVV10_structure_of_the_wurtzite_phase": {"cell_A": [[9.851, 0.0, 0.0], [0.0, 11.374, 0.0], [0.0, 0.0, 10.505]], "fractional_positions": {"Ga": "0.0019 0.0008 0.9998; 0.1626 0.2470 0.9980; 0.9976 0.1624 0.2488; 0.1613 0.4081 0.2470; 0.9931 0.0000 0.5002; 0.1558 0.2502 0.4991; 0.9971 0.1666 0.7493; 0.1627 0.4100 0.7528; 0.0082 0.5041 0.9963; 0.1572 0.7558 0.0024; 0.0031 0.6747 0.2503; 0.1572 0.9248 0.2478; 0.9942 0.4998 0.5068; 0.1552 0.7564 0.5006; 0.9964 0.6678 0.7490; 0.1571 0.9213 0.7535; 0.3278 0.9994 0.0021; 0.4986 0.2515 0.0052; 0.3288 0.1739 0.2453; 0.5079 0.4016 0.2512; 0.5062 0.2439 0.4948; 0.3287 0.1590 0.7527; 0.3296 0.4899 0.0146; 0.4981 0.7523 0.9985; 0.5037 0.9264 0.2530; 0.5086 0.7536 0.5081; 0.4991 0.9194 0.7496; 0.8339 0.2517 0.9946; 0.6706 0.1605 0.2546; 0.6751 0.9970 0.5024; 0.8337 0.2497 0.5053; 0.6690 0.1638 0.7439; 0.8406 0.4191 0.7542; 0.6645 0.4997 0.9995; 0.8435 0.7500 0.9971; 0.8396 0.9198 0.2537; 0.6764 0.5002 0.5110; 0.8352 0.7493 0.5062; 0.6760 0.6726 0.7531; 0.8411 0.9147 0.7475", "Dy": "0.3317 0.0046 0.4913; 0.5064 0.4021 0.7495; 0.3264 0.6722 0.2345; 0.3289 0.4919 0.4805; 0.3272 0.6711 0.7547; 0.6680 0.0022 0.9928; 0.8445 0.4129 0.2474; 0.6695 0.6738 0.2493", "N": "0.9974 0.0045 0.1863; 0.1584 0.2463 0.1842; 0.9946 0.1634 0.4383; 0.1334 0.4056 0.4300; 0.9975 0.0052 0.6872; 0.1635 0.2454 0.6891; 0.9979 0.1655 0.9361; 0.1669 0.4119 0.9409; 0.0255 0.5167 0.1793; 0.1465 0.7697 0.1836; 0.9968 0.6635 0.4395; 0.1437 0.9137 0.4314; 0.0038 0.5006 0.6944; 0.1434 0.7635 0.6853; 0.0036 0.6655 0.9344; 0.1646 0.9192 0.9411; 0.3304 0.0057 0.1966; 0.5043 0.2388 0.1906; 0.3289 0.1938 0.4288; 0.5287 0.4057 0.4411; 0.3264 0.9949 0.7021; 0.4965 0.2181 0.6767; 0.3324 0.1668 0.9421; 0.4948 0.4171 0.9584; 0.3357 0.4736 0.2062; 0.5008 0.7759 0.1780; 0.3324 0.6878 0.4551; 0.5210 0.9114 0.4379; 0.3198 0.4884 0.6896; 0.5186 0.7588 0.6924; 0.3273 0.6605 0.9750; 0.4795 0.9098 0.9330; 0.6720 0.9993 0.2036; 0.8322 0.2300 0.1796; 0.6730 0.1618 0.4420; 0.8338 0.4151 0.4586; 0.6726 0.9976 0.6957; 0.8332 0.2522 0.6922; 0.6638 0.1899 0.9273; 0.8384 0.4203 0.9455; 0.6543 0.4917 0.1817; 0.8521 0.7622 0.1815; 0.6698 0.6641 0.4598; 0.8349 0.9127 0.4423; 0.6856 0.5100 0.6968; 0.8373 0.7520 0.6914; 0.6690 0.6691 0.9446; 0.8536 0.9085 0.9312"}}, "run_times": ["one phase's search with PET-MAD, and its r²SCAN+rVV10 relaxations in our DFT code, 2 runs (96 atoms): 109 to 195 s each on 8 vCPUs (AMD EPYC, Intel Xeon).", "r²SCAN+rVV10 relaxations and responses to fields and strains, for 1 phase, in our DFT code (96 atoms): 7,880 s on 16 vCPUs (Intel Xeon).", "the phases relaxed again in r²SCAN, in our DFT code, with steps from PET-MAD (96 atoms): 121 s on 8 vCPUs (Intel Xeon).", "r²SCAN relaxations and responses to fields and strains, for 1 phase, in our DFT code (96 atoms): 8,806 s on 16 vCPUs (Intel Xeon).", "the phases relaxed again in PBEsol, in our DFT code, with steps from PET-MAD (96 atoms): 36 s on 8 vCPUs (AMD EPYC).", "PBEsol relaxations and responses to fields and strains, for 1 phase, in our DFT code (96 atoms): 5,486 s on 16 vCPUs (Intel Xeon).", "the phases relaxed again in LDA, in our DFT code, with steps from PET-MAD (96 atoms): 85 s on 8 vCPUs (Intel Xeon).", "LDA relaxations and responses to fields and strains, for 1 phase, in our DFT code (96 atoms): 3,254 s on 16 vCPUs (Intel Xeon).", "HSE06 relaxations and responses to fields and strains, for 1 phase, in our DFT code (96 atoms): 17,922 s on 16 vCPUs (Intel Xeon)."]}